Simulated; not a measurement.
{"formula": "BaAlH5", "space_group": "Pna2_1", "property": "refractive index and optical absorption", "method": {"name": "r²SCAN by independent particles, moved to HSE06's gap, without excitons, local fields, phonons or spin–orbit coupling", "program": "dft", "known_error": "In our tests on 54 crystals with direct gaps over 1.2 eV, it missed the refractive index measured below the gap by 3% on average, while Abbe numbers were about a quarter too high, and absorption near the edge was often only half the measured."}, "notes": ["The onsets share the error of HSE06's gap. In our tests on 150 semiconductors to which it gave 1 to 4 eV, HSE06 missed the measured gap by 0.3 eV on average, and was up to about 1 eV too narrow in ionic ones.", "Coordinates of k are in the reciprocal axes of the conventional cell.", "The remaining notes are on the crystal's structure and ground state.", "The gap in r²SCAN is typically 20 to 30% too narrow, by our tests."], "values": {"refractive_index_at_long_wavelengths": 2.03, "electronic_permittivity": 4.14, "refractive_index_at_589_nm": 2.11, "refractive_index_at_589_nm_by_polarisation": {"along a": 2.1, "along b": 2.11, "along c": 2.11}, "birefringence_at_long_wavelengths": 0.01, "birefringence_at_589_nm": 0.008, "abbe_number": 19, "onset_of_direct_absorption_at_1_per_μm_eV": 3.86, "onset_above_band_gap_eV": 0.21, "onset_of_direct_absorption_at_10_per_μm_eV": 4.64, "direct_absorption_at_589_nm_per_μm": 0, "efficiency_of_an_ideal_solar_cell_0.5_μm_thick_by_direct_absorption_percent": 0.2}, "structure": {"cell": {"a": 9.171, "b": 7.039, "c": 5.084}, "sites": [["Ba", "4a", 0.1864, 0.1549, 0], ["Al", "4a", 0.0409, 0.6535, 0.0264], ["H", "4a", 0.0078, 0.5524, 0.3473], ["H", "4a", 0.0781, 0.7865, 0.7534], ["H", "4a", 0.0843, 0.8421, 0.2308], ["H", "4a", 0.1406, 0.3038, 0.5219], ["H", "4a", 0.2062, 0.5436, 0.0408]], "relaxed_in": "r²SCAN", "starting_structure": "a calculated one from the Materials Project"}, "ground_state": {"method": "r²SCAN", "program": "dft", "energy_above_hull_meV_per_atom": 0, "magnetic_order": "none"}, "notes_on_the_results": {"notes": ["Every transition is moved up by 0.48 eV, which makes the least direct gap 3.80 eV, as in HSE06. The band gap in HSE06 is 3.65 eV, and without phonons nothing is absorbed between the two.", "The transition across r²SCAN's least direct gap, at a point near k = (0, 0, 0.4), is weak: its Kane energy 2|p|²/m is 0.57 eV, as a mean over polarisations (0.00 along a, 1.7 along b and 0.00 along c). The first transition at that point whose mean Kane energy is 1 eV or more lies 0.97 eV higher.", "Some polarisation reaches 1 per μm at 3.80 eV, and at 4.21 eV all of them do, a spread of 0.41 eV. By axis, it is first reached at 4.11 eV along a, 3.80 eV along b and 4.21 eV along c.", "Up to 11 eV, the mean ε₂, smoothed, has peaks of 4.6 at 5.0 eV and 6.0 at 7.2 eV."]}, "run_times": {"this_property": ["HSE06 single point with band energies (28 atoms, 16 k-points, bands at 5 k-points): 21 s on 16 vCPUs (AMD EPYC).", "r²SCAN single point with independent-particle optics, 2 runs (28 atoms, 48 k-points): 17 s (1 k-point for the optics, 62 empty bands) and 7.2 min (95 empty bands) on 4 vCPUs (AMD EPYC).", "Together these used 35 vCPU-minutes."]}}